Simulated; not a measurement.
{"formula": "CaPd6Sn4", "space_group": "P-6m2", "property": "orbital make-up of the electronic states", "method": {"name": "r²SCAN, with Löwdin's projections of the states", "program": "our DFT code", "known_error": "In our tests on 61 crystals, our DFT code and VASP agreed within 0.05 eV on a centre and 1 point on a share nine times in ten, but another choice of orbitals often changes a share by 10 to 60% of itself, and typically moves a centre by 0.1 eV, or by 0.3 for an early metal's d and 0.7 for a metal's p."}, "notes": ["Our DFT code projects the states on free atoms' orbitals, made orthogonal by Löwdin's method, and our own script averages over energy, so counts and shares are approximate.", "A shell's centre is the mean energy of the middle 80% of its filled states, over all its element's atoms, and its marks are the means around their 10% and 90% points. Its count includes its share of the bonds, so a formally empty shell has one too.", "Energies are from the Fermi level, and states are counted down to −12 eV, or −17 for Sn 5s and Sn 5p. A shell may have gaps between its marks, so its centre is a mean and needn't be a level. Weight in a distant band can pull a mark far out, and the centre too.", "Densities of states are of both spins, and are converged to about 5%, except beside narrow peaks and in dips. Those at the Fermi level are averaged over about 0.1 eV, so beside a steep edge they take in its tail.", "The rest of the states lies in shells that aren't named, such as most elements' outer s, or in no orbital, as between the atoms. Most metals' empty p shells aren't projected on, so their neighbours' counts and shares take in part of that weight.", "The empty d shell of Ca is projected on for the shares, and not for the counts.", "The d shell of Ca is wide enough to take in part of the neighbours' states, so its weight at the Fermi level can be too high.", "These states are calculated without spin–orbit coupling, which would split Sn 5p."], "structure": {"cell": {"a": 7.689, "c": 4.132}, "sites": [["Ca", "1a", 0, 0, 0], ["Pd", "3j", 0.5366, 0.4634, 0], ["Pd", "3k", 0.2029, 0.7971, 0.5], ["Sn", "1c", "1/3", "2/3", 0], ["Sn", "3k", 0.8095, 0.1905, 0.5]], "relaxed_in": "r²SCAN", "starting_structure": "a calculated one from the Alexandria database"}, "values": {"filled_shells": {"Pd 4d": {"electrons_per_atom": 9.4, "centre_eV": -3.38, "lower_mark_eV": -4.9, "upper_mark_eV": -2.1}, "Sn 5s": {"electrons_per_atom": 1.4, "centre_eV": -7.93, "lower_mark_eV": -9.8, "upper_mark_eV": -2.1}, "Sn 5p": {"electrons_per_atom": 2.8, "centre_eV": -3.51, "lower_mark_eV": -6.0, "upper_mark_eV": -0.6}}, "states_at_the_fermi_level_per_eV_per_atom": 0.3, "mean_states_per_eV_per_atom_in_ranges_from_the_fermi_level": {"−1.5 to 0 eV": 0.36, "−0.3 to 0 eV": 0.29, "0 to 0.3 eV": 0.39, "0 to 1.5 eV": 0.36}, "shares_at_the_fermi_level_percent": {"Sn 5p": 43, "Pd 4d": 33, "Ca 3d": 10, "Sn 5s": 4, "the rest": 11}, "states_at_the_fermi_level_per_eV_per_atom_of_its_element": {"Ca 3d": 0.32, "Pd 4d": 0.18, "Sn 5s": 0.037, "Sn 5p": 0.35}}, "ground_state": {"method": "r²SCAN", "program": "our DFT code", "energy_above_hull_meV_per_atom": 6, "magnetic_order": "none"}, "notes_on_the_results": {"notes": ["Within 1.5 eV of the Fermi level the density of states, per eV and atom and averaged over about 0.1 eV, is highest (0.55) at +0.35 eV. It stays above half of that from −0.03 to +0.93 eV. Within 1.5 eV of the Fermi level it is lowest (0.22) at +1.15 eV."]}, "run_times": {"this_property": ["Our DFT code, r²SCAN single point with density of states, 2 runs (11 atoms, 324 k-points, 1,600-point k-mesh for the density of states): 36 to 46 s each on 16 vCPUs (AMD EPYC).", "Of these, the runs added for the analysis of the shells (methods run: r²SCAN) used 12 vCPU-minutes.", "Of these, the runs added for the analysis of the Fermi level (methods run: r²SCAN) used 9.6 vCPU-minutes.", "A calculation may also rest on runs that weren't added for it."]}}